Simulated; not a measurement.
{"formula": "Ti3GeC2", "space_group": "P6_3/mmc", "property": "the elastic constants, and the bulk, shear and Young's moduli", "method": {"name": "small strains, starting from the crystal as relaxed in LAK", "program": "VASP 6.6.1", "run_in": "LAK", "as_run": ["VASP strained the relaxed crystal, in LAK."], "in_general": "The cell is strained slightly along each independent direction, its atoms are relaxed, and the elastic constants are read from the stresses, in the ground state's own method and magnetic order. The moduli are Hill's means for a dense polycrystal at 0 K. They say how a perfect crystal gives at first, and nothing of when it yields or breaks. Our DFT code, VASP or ABINIT gives the forces and stresses, and our own scripts fit the constants to them. Outside our DFT code they also relax the atoms, and they correct VASP's stress for its cutoff."}, "notes": ["VASP strained the relaxed crystal, in LAK."], "structure": {"cell": {"a": 3.11, "c": 17.933}, "sites": [["Ti", "2a", 0, 0, 0], ["Ti", "4f", "1/3", "2/3", 0.1326], ["Ge", "2b", 0, 0, 0.25], ["C", "4f", "1/3", "2/3", 0.5718]], "relaxed_in": "LAK", "starting_structure": "a calculated one from the Materials Project"}, "values": {"bulk_modulus_in_GPa": 184, "shear_modulus_in_GPa": 138, "Young's_modulus_in_GPa": 331}, "notes_on_the_results": {"notes": ["Elastic constants in GPa (atoms relaxed under strains of about 2%, x along a and y in the plane of a and b): C₁₁ = 369, C₁₂ = 93.6, C₁₃ = 95.5, C₃₃ = 350, C₄₄ = 141.", "A polycrystal, by Hill's mean: bulk modulus 184 GPa, shear modulus 138 GPa, Young's modulus 331 GPa, Poisson's ratio 0.20."]}, "run_times": {"this_calculation": ["The learned potential PET-OMat, finite-difference Hessian to precondition DFT's relaxation, 4 runs (12 atoms): 8 to 10 s each on 4 vCPUs (Intel Xeon), summing to 35 s.", "VASP, LAK relaxation in a fixed cell for the elastic constants, 2 runs (12 atoms, 1,444 k-points, 3 steps): 16 to 17 min each on 16 vCPUs (AMD EPYC).", "VASP, LAK relaxation in a fixed cell for the elastic constants, 2 runs (12 atoms, 1,444 k-points): 68 min (7 steps) and 85 min (9 steps) on 32 vCPUs (AMD EPYC).", "Together these used 91 vCPU-hours."]}}